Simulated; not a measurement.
{"material": "amorphous SiO₂/largely crystalline HfO₂ with an oxide layer of 50% Pr and 50% W", "family": "dipole layers between amorphous silica and largely crystalline hafnia", "design": {"dopant": "Pr", "codopant": "W", "share": 50}, "added_cations_1e14_per_cm2": {"Pr": 3.63, "W": 3.63}, "method": "Learned potentials made this structure. NEP89 quenched the two films, and PET-MAD relaxed them, and then, with every mass set to 25 u, melted the middle of the stack at 5000 K, held it at 3200 K for 4.5 ps, cooled it to 1400 K in 9 ps and then to 100 K, and relaxed it. r²SCAN in our DFT code at 500 eV (PAW, Γ point, dipole correction) then relaxed it for up to 12 steps, towards 0.12 eV/Å. Atoms tagged 0 stayed where the potentials put them, and those tagged 2 moved as one body. The undoped stacks' and crystalline oxides' values were calculated beforehand in our DFT code, with the same PAW files. A threshold shift is the vacuum step of a blank, which is the same stack with a layer of HfO₂, less this stack's. The learned potential is poor for open 4f shells, so it melted La in place of Pr, and only the DFT relaxation tells the two apart. There Pr is trivalent, with its 4f electrons held in the core, so their levels are left out of the gap.", "check_against_measurements": "This method missed its check: for six elements, differences between mean shifts were 0.32 V off, where 0.25 was allowed and predicting no change gives 0.44. That supports a large change's direction, and not its size. The other quantities are unchecked. No measured shift was compared for Pr. No measured shift was compared for W.", "limits": "There is no silicon channel, gate metal or fixed charge, and the layer was put at the interface by hand. The potentials have no explicit long-range electrostatics. PET-MAD's energies favour large dipoles more than r²SCAN's do, so it probably exaggerates differences between layers. The slab's free faces can set its gap. The melt's height is fixed by an assumed volume for each oxide, which the added thickness mostly repeats.", "note": "This is one small glass. Its step scatters from glass to glass by 0.6 to 1.2 V, depending on the layer, so only the mean of many is a prediction. A state's shares are as our DFT code divides it among the atoms, and another division would give other shares.", "caution": "Some of these results are doubtful; see the notes after them.", "zero_of_the_shifts": "The blank only adds HfO₂ to HfO₂, which should shift nothing, yet its vacuum step lies 0.26 ± 0.05 V from that of the stack with no layer, for an unknown cause. So the zero of these shifts is unsure by about that much, and those from the blank were mostly more negative than the measured ones.", "threshold_shift_of_all_cells_V": {"mean": -0.408, "standard_error": 0.081, "cells": 127, "mean_from_the_stack_with_no_layer": -0.145}, "r2SCAN": {"vacuum_step_hafnia_less_silica_eV": -1.359, "slab_gap_eV": 2.775, "highest_filled_state_shares": {"Si": 0.01, "O": 0.95, "Hf": 0.02, "W": 0.0, "Pr": 0.02}, "lowest_empty_state_shares": {"Si": 0.0, "O": 0.36, "Hf": 0.08, "W": 0.56, "Pr": 0.0}, "threshold_shift_V": 0.508, "largest_force_left_eV_per_angstrom": 0.07, "dopants": {"Pr": {"effective_coordination_number": 5.83, "oxygen_bond_angstrom": 2.431, "share_of_its_oxygens_on_Si": 0.37, "share_of_its_oxygens_on_Hf": 0.37}, "W": {"effective_coordination_number": 4.39, "oxygen_bond_angstrom": 1.833, "share_of_its_oxygens_on_Si": 0.15, "share_of_its_oxygens_on_Hf": 0.5}}, "Si_O_Si_bridges": 44, "oxygens_on_one_Si": 8, "O_O_bonds": 0}, "structure_from_the_learned_potentials": {"cell_angstrom": [10.5, 10.5, 30.0], "elements": "Si O Si O O O O O O Si O O O O Si Si O Si O Si O O O O Si O Si Si O O Si O O Si Si Si O O O Si O Si O O O Si Si Si Si O O O O O O O O O O O Si Si O O Si O O Si O O O O O O O Hf Hf O O Hf O O O Hf O O Hf O Hf O O Hf O Hf O O Hf Hf O O Hf O O Hf O O O O Hf Hf Hf O O O O O Hf O Hf O O O O O O O O Hf Hf O O O Hf Hf Hf O O O O O O Hf Hf O O W O O W W O W O O O Pr O O Pr O O O O O Pr O O O O Pr", "tags": "00010100001101010001111001111001111101100101001000011001000111011110001111212111112121212121211111221211212122221112212222211211122122121222122211111111111111111111111111", "positions_angstrom": [[9.522, 5.212, 6.401], [1.116, 10.161, 7.612], [8.882, 2.516, 6.394], [2.64, 9.069, 11.728], [2.77, 6.05, 5.569], [8.817, 1.324, 10.373], [8.828, 3.955, 5.617], [6.67, 3.954, 8.967], [2.35, 8.626, 5.686], [1.227, 9.735, 6.022], [9.421, 5.342, 12.399], [3.802, 4.054, 12.64], [7.623, 1.512, 6.127], [4.486, 8.073, 10.23], [9.323, 7.994, 6.341], [3.464, 4.485, 9.144], [2.025, 3.406, 5.306], [4.542, 7.228, 8.852], [2.175, 1.933, 7.357], [2.895, 0.081, 11.194], [6.993, 10.084, 10.559], [0.519, 1.832, 9.171], [2.234, 1.112, 12.225], [5.944, 7.46, 8.033], [6.15, 8.318, 6.653], [3.412, 6.522, 12.124], [9.397, 6.758, 11.585], [9.684, 7.756, 9.465], [2.573, 0.279, 9.637], [8.635, 5.38, 7.769], [1.447, 2.0, 5.9], [4.485, 0.286, 11.196], [6.213, 2.125, 10.87], [5.608, 9.668, 13.946], [9.96, 2.461, 10.208], [10.408, 4.815, 13.59], [1.71, 0.561, 5.179], [4.227, 3.087, 9.423], [4.974, 8.46, 12.929], [3.375, 7.465, 6.137], [9.518, 6.581, 5.558], [6.043, 0.59, 11.39], [7.717, 8.217, 6.233], [4.513, 5.692, 9.318], [3.365, 7.484, 7.762], [2.111, 4.739, 6.282], [2.697, 5.011, 11.958], [8.258, 4.146, 8.744], [6.875, 0.624, 7.293], [3.033, 4.495, 7.578], [9.944, 7.774, 7.847], [5.196, 4.984, 16.805], [0.302, 2.599, 11.56], [5.924, 9.937, 6.745], [8.842, 2.826, 7.992], [9.522, 9.317, 9.904], [4.935, 7.755, 5.682], [0.576, 4.932, 6.781], [10.242, 9.147, 5.652], [0.231, 7.113, 10.582], [8.372, 10.411, 9.747], [5.777, 2.674, 9.4], [5.98, 1.523, 8.286], [8.435, 6.904, 10.198], [3.885, 8.033, 11.748], [9.23, 3.931, 10.037], [6.175, 0.434, 13.0], [1.67, 0.915, 8.509], [10.326, 1.927, 6.022], [8.086, 10.448, 8.138], [2.395, 4.682, 10.373], [0.621, 3.024, 16.623], [6.664, 6.536, 15.294], [8.468, 9.766, 17.534], [1.482, 4.623, 24.817], [2.939, 7.212, 17.258], [8.488, 6.068, 23.286], [3.097, 6.287, 19.129], [8.565, 1.023, 21.216], [10.132, 7.36, 20.637], [10.172, 3.884, 18.934], [8.449, 6.272, 21.179], [6.73, 2.232, 22.811], [9.908, 2.594, 20.51], [1.476, 2.179, 24.754], [6.952, 4.735, 18.4], [3.231, 3.475, 24.393], [1.434, 6.163, 21.179], [6.732, 3.482, 24.397], [8.12, 3.578, 20.84], [4.985, 9.873, 24.813], [3.248, 2.249, 20.591], [10.229, 7.475, 22.796], [1.441, 4.952, 19.45], [5.9, 3.308, 15.004], [4.61, 8.831, 20.461], [6.492, 8.358, 20.768], [1.668, 10.251, 19.414], [6.735, 10.202, 23.0], [8.488, 9.88, 24.811], [6.698, 1.935, 20.665], [3.235, 4.946, 23.001], [3.303, 0.848, 19.114], [6.778, 5.098, 20.349], [10.232, 10.201, 22.99], [1.551, 5.314, 17.289], [3.23, 2.225, 22.805], [8.259, 3.705, 16.492], [4.986, 0.816, 23.291], [10.235, 8.728, 24.379], [1.483, 0.813, 23.278], [10.224, 2.229, 22.799], [1.499, 8.583, 20.459], [10.364, 0.685, 19.241], [6.736, 10.222, 19.772], [8.484, 2.187, 24.763], [4.986, 6.064, 23.29], [10.124, 3.229, 13.895], [3.237, 8.727, 24.383], [6.746, 7.48, 22.805], [3.239, 7.473, 22.801], [3.237, 10.198, 22.993], [4.979, 4.625, 24.821], [3.084, 6.967, 15.379], [6.759, 7.109, 19.333], [1.485, 7.432, 24.749], [5.438, 3.52, 20.414], [6.522, 6.53, 17.325], [9.87, 5.018, 17.083], [8.495, 7.436, 24.762], [6.734, 4.952, 23.008], [8.59, 6.552, 17.056], [8.483, 0.82, 23.285], [1.484, 6.059, 23.283], [3.286, 7.419, 20.741], [4.978, 2.182, 24.767], [4.914, 1.133, 21.23], [4.99, 7.432, 24.76], [8.484, 4.63, 24.818], [10.234, 4.946, 22.997], [5.134, 6.309, 21.195], [6.74, 8.73, 24.389], [10.231, 3.476, 24.389], [1.486, 9.873, 24.804], [10.025, 0.368, 13.418], [2.336, 3.316, 16.822], [9.056, 7.832, 12.711], [1.758, 0.882, 21.125], [8.542, 10.476, 19.108], [0.538, 1.728, 13.219], [3.233, 1.763, 16.612], [6.468, 3.543, 16.701], [2.807, 3.478, 18.675], [10.484, 6.404, 18.972], [8.029, 1.734, 18.944], [4.591, 10.334, 17.318], [8.869, 8.917, 20.249], [6.794, 9.198, 14.87], [3.939, 2.082, 14.028], [4.882, 7.828, 17.364], [1.378, 3.382, 20.794], [10.155, 5.556, 15.023], [1.393, 5.026, 12.924], [2.414, 9.096, 17.793], [4.654, 5.765, 14.429], [4.464, 10.358, 14.877], [1.72, 1.712, 14.548], [3.058, 4.065, 15.358], [5.92, 2.046, 17.456], [8.585, 7.83, 14.885]]}, "structure_after_r2SCAN": {"cell_angstrom": [10.5, 10.5, 30.0], "elements": "Si O Si O O O O O O Si O O O O Si Si O Si O Si O O O O Si O Si Si O O Si O O Si Si Si O O O Si O Si O O O Si Si Si Si O O O O O O O O O O O Si Si O O Si O O Si O O O O O O O Hf Hf O O Hf O O O Hf O O Hf O Hf O O Hf O Hf O O Hf Hf O O Hf O O Hf O O O O Hf Hf Hf O O O O O Hf O Hf O O O O O O O O Hf Hf O O O Hf Hf Hf O O O O O O Hf Hf O O W O O W W O W O O O Pr O O Pr O O O O O Pr O O O O Pr", "tags": "00010100001101010001111001111001111101100101001000011001000111011110001111212111112121212121211111221211212122221112212222211211122122121222122211111111111111111111111111", "positions_angstrom": [[9.522, 5.212, 6.401], [1.116, 10.161, 7.612], [8.882, 2.516, 6.394], [2.739, 9.107, 11.788], [2.77, 6.05, 5.569], [8.824, 1.338, 10.37], [8.828, 3.955, 5.617], [6.67, 3.954, 8.967], [2.35, 8.626, 5.686], [1.227, 9.735, 6.022], [9.634, 5.394, 12.348], [4.07, 4.101, 12.475], [7.623, 1.512, 6.127], [4.509, 8.098, 10.209], [9.323, 7.994, 6.341], [3.488, 4.49, 9.129], [2.025, 3.406, 5.306], [4.542, 7.228, 8.852], [2.175, 1.933, 7.357], [2.951, 0.104, 11.19], [7.035, 10.068, 10.54], [0.524, 1.845, 9.162], [2.339, 1.173, 12.208], [5.944, 7.46, 8.033], [6.15, 8.318, 6.653], [3.55, 6.554, 12.122], [9.576, 6.824, 11.58], [9.754, 7.806, 9.462], [2.558, 0.264, 9.645], [8.635, 5.38, 7.769], [1.447, 2.0, 5.9], [4.543, 0.297, 11.115], [6.25, 2.141, 10.846], [5.731, 9.71, 13.896], [9.974, 2.467, 10.215], [10.609, 4.878, 13.543], [1.71, 0.561, 5.179], [4.23, 3.082, 9.403], [5.153, 8.493, 12.862], [3.375, 7.465, 6.137], [9.518, 6.581, 5.558], [6.094, 0.603, 11.336], [7.717, 8.217, 6.233], [4.548, 5.69, 9.303], [3.365, 7.484, 7.762], [2.111, 4.739, 6.282], [2.881, 5.029, 11.917], [8.258, 4.146, 8.744], [6.875, 0.624, 7.293], [3.033, 4.495, 7.578], [9.944, 7.774, 7.847], [5.558, 5.088, 16.56], [0.322, 2.571, 11.562], [5.924, 9.937, 6.745], [8.842, 2.826, 7.992], [9.594, 9.369, 9.881], [4.935, 7.755, 5.682], [0.576, 4.932, 6.781], [10.242, 9.147, 5.652], [0.36, 7.18, 10.518], [8.409, 10.424, 9.734], [5.78, 2.678, 9.388], [5.98, 1.523, 8.286], [8.544, 6.961, 10.248], [3.985, 8.074, 11.753], [9.234, 3.931, 10.035], [6.24, 0.496, 12.943], [1.67, 0.915, 8.509], [10.326, 1.927, 6.022], [8.086, 10.448, 8.138], [2.444, 4.719, 10.363], [0.992, 3.179, 16.499], [7.027, 6.692, 15.086], [9.039, 9.91, 17.214], [1.928, 4.748, 24.539], [3.344, 7.36, 17.008], [8.934, 6.193, 23.008], [3.524, 6.425, 18.873], [8.987, 1.142, 20.922], [10.579, 7.518, 20.37], [10.572, 4.055, 18.753], [8.904, 6.413, 20.904], [7.177, 2.357, 22.533], [10.359, 2.728, 20.273], [1.922, 2.304, 24.476], [7.273, 4.85, 18.192], [3.677, 3.6, 24.115], [1.872, 6.301, 20.911], [7.178, 3.607, 24.119], [8.53, 3.697, 20.573], [5.432, 9.998, 24.535], [3.724, 2.393, 20.325], [10.675, 7.6, 22.518], [1.879, 5.091, 19.211], [6.21, 3.326, 14.818], [5.079, 8.964, 20.211], [6.968, 8.532, 20.487], [2.111, 10.394, 19.168], [7.182, 10.327, 22.722], [8.934, 10.005, 24.533], [7.131, 2.081, 20.366], [3.682, 5.071, 22.723], [3.739, 0.989, 18.866], [7.186, 5.237, 20.128], [10.678, 10.326, 22.712], [1.955, 5.455, 17.059], [3.676, 2.35, 22.527], [8.588, 3.869, 16.299], [5.432, 0.942, 23.013], [10.682, 8.854, 24.101], [1.929, 0.938, 23.0], [10.67, 2.354, 22.521], [1.95, 8.723, 20.203], [10.818, 0.834, 18.99], [7.184, 10.329, 19.39], [8.93, 2.312, 24.485], [5.432, 6.189, 23.012], [10.255, 3.314, 13.9], [3.683, 8.852, 24.105], [7.192, 7.605, 22.526], [3.685, 7.598, 22.523], [3.684, 10.323, 22.715], [5.426, 4.75, 24.543], [3.562, 7.098, 15.15], [7.17, 7.235, 19.106], [1.931, 7.557, 24.471], [5.827, 3.643, 20.197], [6.856, 6.642, 17.104], [10.224, 5.207, 16.937], [8.941, 7.561, 24.484], [7.181, 5.078, 22.73], [8.926, 6.736, 16.898], [8.929, 0.946, 23.007], [1.931, 6.184, 23.004], [3.746, 7.561, 20.469], [5.424, 2.307, 24.489], [5.379, 1.237, 20.952], [5.437, 7.558, 24.482], [8.931, 4.755, 24.54], [10.68, 5.072, 22.719], [5.534, 6.402, 20.937], [7.187, 8.855, 24.111], [10.677, 3.601, 24.111], [1.932, 9.998, 24.526], [10.201, 0.425, 13.594], [2.714, 3.471, 16.606], [9.311, 7.916, 12.699], [2.202, 1.014, 20.87], [9.004, 10.628, 18.795], [0.668, 1.801, 13.253], [3.636, 1.926, 16.39], [6.813, 3.634, 16.496], [3.247, 3.637, 18.44], [10.913, 6.559, 18.703], [8.493, 1.867, 18.629], [4.992, 10.455, 17.114], [9.326, 9.071, 19.953], [6.926, 9.364, 14.874], [4.164, 2.153, 13.908], [5.273, 7.973, 17.202], [1.828, 3.514, 20.546], [10.453, 5.716, 14.92], [1.604, 4.954, 12.895], [2.821, 9.248, 17.541], [5.059, 5.773, 14.194], [4.55, 10.398, 14.764], [1.928, 1.888, 14.494], [3.412, 4.2, 15.112], [6.294, 2.164, 17.342], [8.873, 8.131, 14.864]]}, "notes_on_the_results": {"known_limit": "Where our DFT code holds a lanthanide's 4f shell in the core, it uses pslibrary's PAW files with an added f projector. That projector was set by agreement with VASP, so a repeat in VASP isn't wholly independent. "}, "run_times": ["melt and quench of 2 cells with the learned potential PET-MAD, 64 runs (170 atoms): 2,576 to 5,684 s each on 4 vCPUs (AMD EPYC, Intel Xeon).", "r²SCAN relaxation in our DFT code, 128 runs (170 atoms): 158 to 1,750 s each on 16 vCPUs (AMD EPYC, Intel Xeon).", "HSE06 single point in our DFT code, 4 runs (170 atoms): 580 to 999 s each on 16 vCPUs (AMD EPYC, Intel Xeon)."]}